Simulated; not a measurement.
{"formula": "Li3ErY2Te6", "space_group": "C2/m", "property": "refractive index and optical absorption", "method": {"name": "r²SCAN+rVV10 by independent particles, moved to HSE06's gap, without excitons, local fields, phonons or spin–orbit coupling", "program": "our DFT code", "known_error": "We have no test with 4f electrons held in the core, and in our tests on 54 other crystals with direct gaps over 1.2 eV, it missed the refractive index measured below the gap by 3% on average."}, "notes": ["If p, d or f levels of Te form a band edge, spin–orbit coupling mixes them, which can brighten a weak or forbidden transition, though not one that parity forbids. The 4f electrons of Er are held in the core, so every transition from or to them is missing, and the real crystal can absorb light below these onsets.", "The onsets share the error of HSE06's gap. In our tests on six semiconductors with 4f electrons in the core, HSE06's gap was narrower than the measured one, mostly an edge of absorption, by 0.35 eV on average and by up to 0.6.", "Coordinates of k are in the reciprocal axes of the conventional cell.", "The remaining notes are on the crystal's structure and ground state.", "Er is calculated as trivalent, with its 4f electrons held in the core, so their moment and levels are left out. Its PAW file is pslibrary's, regenerated with an added f projector that was set by agreement with VASP.", "The gap in r²SCAN+rVV10 is typically 20 to 30% too narrow, by our tests.", "With spin–orbit coupling a gap in r²SCAN+rVV10 is usually too narrow, so it needn't be nearer the real one than the gap without.", "The ground state's values with spin–orbit coupling are our DFT code's without it, plus the changes that VASP finds in r²SCAN, since our DFT code can't add it with our PAW files that hold 4f electrons in the core."], "caution": "Some of these results are doubtful; see the notes after them.", "structure": {"cell": {"a": 7.466, "b": 12.931, "c": 7.439, "beta": 109.5}, "sites": [["Li", "2a", 0, 0, 0], ["Li", "4g", 0, 0.3328, 0], ["Er", "2d", 0, 0.5, 0.5], ["Y", "4h", 0, 0.1666, 0.5], ["Te", "4i", 0.2539, 0, 0.7543], ["Te", "8j", 0.2499, 0.1654, 0.2455]], "relaxed_in": "r²SCAN+rVV10", "starting_structure": "a calculated one from the Alexandria database"}, "values": {"refractive_index_at_long_wavelengths": 2.75, "electronic_permittivity": 7.54, "refractive_index_at_589_nm": 3.11, "refractive_index_at_589_nm_by_polarisation": {"perpendicular to the ab plane": 2.94, "along b": 3.18, "along a": 3.18}, "birefringence_at_long_wavelengths": 0.122, "birefringence_at_589_nm": 0.239, "abbe_number": null, "onset_of_direct_absorption_at_1_per_μm_eV": 2.82, "onset_above_band_gap_eV": 1.23, "onset_of_direct_absorption_at_10_per_μm_eV": 2.93, "direct_absorption_at_589_nm_per_μm": 0, "efficiency_of_an_ideal_solar_cell_0.5_μm_thick_by_direct_absorption_percent": 3.5}, "ground_state": {"method": "r²SCAN+rVV10", "program": "our DFT code", "energy_above_hull_meV_per_atom": 0, "magnetic_order_without_4f_moments": "none"}, "notes_on_the_results": {"notes": ["Every transition is moved up by 0.36 eV, which makes the least direct gap 2.25 eV, as in HSE06. The band gap in HSE06 is 1.59 eV, and without phonons nothing is absorbed between the two.", "The transition across r²SCAN+rVV10's least direct gap, at a point near k = (0, 0.74, 0), is forbidden or nearly so: its Kane energy 2|p|²/m is under 0.01 eV. The first transition at that point whose mean Kane energy is 1 eV or more lies 0.81 eV higher.", "Direct absorption that is under 1 per μm, but can still matter in a thick piece, begins at the least direct gap of 2.25 eV.", "The polarisations' onsets lie close together: their spread, from where one reaches 1 per μm to where all do, is 0.03 eV.", "Up to 9 eV, the mean ε₂, smoothed by 0.1 eV, has peaks of 17 at 3.1 eV and 12 at 5.7 eV.", "The mean index rises by 0.4511 from 656 to 486 nm, for an Abbe number of 4.7, which doesn't count, since the crystal absorbs at or near those wavelengths.", "Sunlight (AM1.5G) offers 25.9 mA/cm² above the band gap of 1.59 eV, of which a film 500 nm thick on a mirror, with no reflection at its front, absorbs 3.1 by direct transitions. With only the radiative loss of a perfect absorber with that gap, a film's efficiency would be 3.5%. With so indirect a gap a real film also absorbs with a phonon's help, as silicon does, and could be far more efficient.", "Spin–orbit coupling, which is left out, narrows the least direct gap by an estimated 0.12 eV, and may move the onsets by as much.", "The remaining notes are on the crystal's structure and ground state.", "The ground state's band edges weren't searched for again with spin–orbit coupling, so its gap with that may be too wide."]}, "run_times": {"this_property": ["Our DFT code, HSE06 single point with band energies (12 atoms, 60 k-points, bands at 3 k-points): 2.4 min on 32 vCPUs (Intel Xeon).", "Our DFT code, r²SCAN+rVV10 single point with independent-particle optics (12 atoms, 60 k-points, 30-point k-mesh for the optics, 145 bands, k·p interpolation between the k-points): 5.7 min on 4 vCPUs (Intel Xeon).", "Our DFT code, r²SCAN+rVV10 single point with independent-particle optics (12 atoms, 60 k-points, 1 k-point for the optics, 38 empty bands): 57 s on 4 vCPUs (Intel Xeon).", "Together these used 1.7 vCPU-hours."]}}